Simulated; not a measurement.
{"formula": "NiPt", "space_group": "P4/nmm", "property": "magnetic ground state among collinear orders", "method": {"name": "r²SCAN", "program": "dft", "known_error": "On metals of V to Ni other than oxides and halides in our tests, it told rightly whether a magnet has a net moment or is an antiferromagnet in 82 of 96, made strong magnets' net moments 14% too large on average, and gave moments to 13 of 22 that have no magnetic order. Its competing phases and elements may have used any of our builds. Put on one zero, their energies agreed within 0.13 meV per atom in nine of ten, but about one magnetic run in fifty ended in another state."}, "notes": ["The moments are spins alone, and a site's is that within a sphere whose radius is about 0.4 of its atom's shortest bond.", "The values with spin–orbit coupling rest on a further run, with no atom moved and the spins started along c. All the others leave it out.", "Moments that are too large can reverse the polarisation's sign, as they do in iron.", "In our tests r²SCAN made most magnetic metals' net moments too large, a few by over half. A weak moment can be several times too large, and even a large one may not be real."], "caution": "Some of these results are doubtful; see the notes after them.", "values": {"magnetic_order": "ferromagnetic", "kind_of_order_is_decided_in_this_method": true, "net_moment_μB_per_formula_unit": 1.04, "magnetisation_T": 0.46, "site_moments_μB": {"Ni": 0.89, "Pt": 0.23}, "spin_polarisation_at_fermi_level_percent": -53, "with_spin_orbit": {"sizes_of_spin_moments_μB": {"Ni": 0.86, "Pt": 0.2}, "net_spin_moment_μB_per_formula_unit": 0.99}, "without_it_on_the_same_k_points": {"sizes_of_spin_moments_μB": {"Ni": 0.89, "Pt": 0.22}, "net_spin_moment_μB_per_formula_unit": 1.03}, "list_of_orders": [{"order": "parallel spins", "energy_meV_per_magnetic_atom": 0}, {"order": "spins opposed in none of the Ni–Ni pairs at 2.42 Å, none at 2.71 Å and half at 5.94 Å (0.1 μB on Pt)", "energy_meV_per_magnetic_atom": 14.2}, {"order": "spins opposed in 1/4 of the Ni–Ni pairs at 2.42 Å, 1/4 at 2.71 Å and 3/4 at 5.94 Å (0.1 μB on Pt)", "energy_meV_per_magnetic_atom": 62}, {"order": "spins opposed in 1/4 of the Ni–Ni pairs at 2.42 Å, half at 2.71 Å and half at 5.94 Å (0.1 μB on Pt)", "energy_meV_per_magnetic_atom": 81}, {"order": "spins opposed in all of the Ni–Ni pairs at 2.42 Å, none at 2.71 Å and half at 5.94 Å (0.5 μB on Ni)", "energy_meV_per_magnetic_atom": 128}]}, "measured": ["Measured on Ni0.5Pt0.5 (alloy, Fm-3m): ordered moment 0.28 μB (for Ni, magnetic diffuse neutron scattering).", "Measured on Ni0.5Pt0.5 (alloy, Fm-3m): ordered moment 0.17 μB (for Pt, magnetic diffuse neutron scattering).", "Measured on NiPt (disordered, Fm-3m): saturation moment per atom 0.25 μB (disordered, vibrating sample magnetometer).", "Measured on Ni0.5Pt0.5 (alloy, Fm-3m): saturation moment per atom 0.22 μB (average moment per atom)."], "structure": {"origin_choice": 2, "cell": {"a": 2.715, "c": 7.082}, "sites": [["Ni", "2c", 0.25, 0.25, 0.1043], ["Pt", "2c", 0.25, 0.25, 0.6476]], "relaxed_in": "r²SCAN", "starting_structure": "a calculated one from the Alexandria database"}, "ground_state": {"method": "r²SCAN", "program": "dft", "energy_above_hull_meV_per_atom": 70}, "notes_on_the_results": {"notes": ["By their coarse meshes of k-points, the list's energies can be several meV off.", "The polarisation is averaged over about 0.1 eV, and is negative since it favours the minority spin.", "The crystal lies 70 meV per atom above another structure of this formula, one from the Materials Project in space group P4/mmm.", "This is the lowest state found from 12 collinear starts. The list's distances and energies, per Ni, are from rougher runs with fewer k-points, on the structure relaxed from parallel spins. With the two compared states relaxed and with the full k-points, the best other state lies 11.6 meV per Ni higher. The list leaves out further states, from +97 up."]}}